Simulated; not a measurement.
{"material": "amorphous Ba₀.₇Si₀.₃O₁.₃ on GaN", "family": "amorphous insulators on GaN and silicon carbide", "design": {"channel": "GaN", "host": "Ba", "guest": "Si", "share": 0.3, "nitrogen": 0}, "what": "one cell of amorphous Ba₀.₇Si₀.₃O₁.₃", "formula": "Ba30O56Si13", "method": "Quenched from the melt with the learned potential PET-MAD, which also gave the vibrations, and relaxed with its cell in r²SCAN (our DFT code). The gap with vibrations is from one snapshot, so its difference from the gap at rest is noisy. A gap is at Γ. It passes over one filled level for every 20 anions, and up to as many empty ones that are spread over fewer than ten atoms. Our DFT code is version 0.2.0, and VASP is version 6.6.1, in our patched build r10. PET-MAD gives forces in two ways, as the gradient of its energy and by a quicker direct prediction, which needn't agree with it. This cell was quenched with the gradient, and the glasses in the method's own check against measurements with the direct forces. The optical permittivity is from r²SCAN in VASP.", "check_against_measurements": {"summary": "Barriers for holes were compared with 18 photoemission values from three groups, mostly of simple oxides on GaN. A change of insulator within one group's values was 0.63 eV off, against 1.03 eV for predicting no change, but among the metal oxides alone it was hardly better than predicting no change. Barriers for electrons failed the same check (1.6 eV off, no better than no change), and oxynitrides, the interface's own dipole and the other properties are unchecked.", "properties": {"barrier for holes": {"bar": "missed, with an error in a change of 0.63 eV, where 0.5 was allowed and predicting no change gives 1.03", "least_change_taken_as_resolved": "0.65 eV"}}, "failed": {"barrier for electrons": "an error in a change of 1.63 eV, against a bar of 0.50 and 1.60 for predicting no change"}}, "known_limit": "Against 12 measured cases on GaN and SiC, ten of this method's conduction edges were within about 0.8 eV, as often high as low. MgO's was about 3 eV too low, and that of an oxide of Al and Ti 1.5 eV too high. So a change in the barrier for electrons between insulators was no better than predicting none.", "caveats": ["By our own rule, a cell is partly crystallised if its cations' strongest Bragg peak is over half a perfect crystal's. Glassy ones have 0.15 to 0.4 of it, and some lie between.", "The hybrid's gaps of these glasses can miss those of real films by about 2 eV either way. Silica's is 9.9 eV against a measured 8.9 (Afanas'ev and Stesmans, 2000), and MgO's barriers on GaN are 2.3 eV for holes and 0.1 for electrons, against a measured 1.2 and 2.8 (Supardan and colleagues, 2019)."], "quench_ps": 13.8, "partly_crystallised": false, "density_g_cm3": 4.667, "optical_permittivity_zz": 2.979, "gap_ev": {"r2scan": 3.497, "hse06": 4.402, "dielectric_dependent_pbe0": 5.847, "dielectric_dependent_pbe0_with_vibrations": 5.466}, "cations": {"Ba": {"anions_around": 5.967, "median_bond_angstrom": 2.739}, "Si": {"anions_around": 4.0, "median_bond_angstrom": 1.638}}, "largest_force_left_ev_angstrom": 0.14, "structure_from_learned_potential": {"lattice_angstrom": [[12.51, 0.0, 0.0], [0.0, 12.51, 0.0], [0.0, 0.0, 12.51]], "sites_fractional": [["Si", 0.2166, 0.8761, 0.607], ["Si", 0.5222, 0.5803, 0.2731], ["O", 0.1832, 0.3261, 0.1732], ["Ba", 0.1321, 0.9228, 0.2858], ["Ba", 0.8436, 0.9282, 0.3422], ["O", 0.1958, 0.9118, 0.4814], ["Ba", 0.7442, 0.1974, 0.3725], ["Ba", 0.3289, 0.7553, 0.4008], ["O", 0.4915, 0.6475, 0.9457], ["O", 0.8901, 0.1875, 0.9574], ["Ba", 0.0221, 0.0445, 0.6249], ["O", 0.2494, 0.5678, 0.5024], ["Si", 0.9761, 0.6238, 0.9897], ["Ba", 0.9311, 0.61, 0.2776], ["O", 0.822, 0.7187, 0.3937], ["O", 0.6286, 0.5074, 0.276], ["O", 0.0643, 0.6605, 0.0889], ["Si", 0.1255, 0.5649, 0.4618], ["O", 0.5652, 0.0006, 0.587], ["O", 0.7818, 0.6077, 0.6275], ["Ba", 0.6713, 0.7483, 0.9719], ["Ba", 0.4983, 0.3161, 0.3047], ["Si", 0.6909, 0.6685, 0.6976], ["O", 0.5, 0.1044, 0.8565], ["O", 0.109, 0.6631, 0.375], ["O", 0.8714, 0.3558, 0.6112], ["O", 0.5182, 0.4527, 0.0301], ["O", 0.328, 0.5621, 0.0542], ["Ba", 0.4428, 0.0041, 0.2267], ["O", 0.4155, 0.5081, 0.2989], ["Ba", 0.744, 0.1059, 0.0792], ["O", 0.8862, 0.5446, 0.0335], ["Ba", 0.4711, 0.2456, 0.0139], ["O", 0.1051, 0.8338, 0.6586], ["Ba", 0.0812, 0.3476, 0.6046], ["Ba", 0.4495, 0.521, 0.5263], ["Ba", 0.0249, 0.2658, 0.3169], ["Si", 0.2347, 0.2064, 0.1544], ["O", 0.9282, 0.7516, 0.9899], ["Ba", 0.0396, 0.0725, 0.0489], ["O", 0.2899, 0.2449, 0.6645], ["O", 0.3072, 0.7815, 0.6168], ["Ba", 0.537, 0.2296, 0.6291], ["Ba", 0.1852, 0.6346, 0.7098], ["Ba", 0.7486, 0.4737, 0.4658], ["Ba", 0.3032, 0.7838, 0.0347], ["O", 0.0389, 0.5884, 0.8841], ["O", 0.3412, 0.3097, 0.8619], ["O", 0.6424, 0.242, 0.1747], ["O", 0.2193, 0.4333, 0.7451], ["O", 0.961, 0.8192, 0.196], ["O", 0.221, 0.1803, 0.0266], ["O", 0.4922, 0.1318, 0.4299], ["O", 0.523, 0.6723, 0.3642], ["O", 0.0497, 0.5723, 0.5694], ["O", 0.8782, 0.0992, 0.2324], ["Ba", 0.2273, 0.5155, 0.2311], ["Ba", 0.2762, 0.0996, 0.8346], ["O", 0.5433, 0.0257, 0.0505], ["O", 0.8724, 0.9449, 0.5414], ["Ba", 0.1654, 0.3932, 0.9479], ["O", 0.1052, 0.8725, 0.0504], ["O", 0.618, 0.9229, 0.8787], ["O", 0.4543, 0.9211, 0.4259], ["Si", 0.3188, 0.3492, 0.7391], ["Si", 0.4577, 0.5675, 0.0436], ["Si", 0.7949, 0.2695, 0.6703], ["O", 0.3604, 0.1993, 0.1887], ["O", 0.7366, 0.1883, 0.5885], ["Si", 0.0155, 0.7887, 0.0846], ["O", 0.873, 0.1844, 0.7421], ["O", 0.4071, 0.9231, 0.9137], ["O", 0.0901, 0.1792, 0.4908], ["O", 0.5692, 0.6388, 0.6574], ["O", 0.3031, 0.8569, 0.2175], ["O", 0.5772, 0.3669, 0.4837], ["O", 0.8432, 0.3787, 0.3087], ["Ba", 0.9292, 0.7489, 0.5709], ["Ba", 0.7451, 0.4142, 0.1394], ["O", 0.5069, 0.6326, 0.1512], ["O", 0.2606, 0.9848, 0.6654], ["Si", 0.5406, 0.0132, 0.4591], ["O", 0.1651, 0.1178, 0.2221], ["Ba", 0.8739, 0.4888, 0.7826], ["O", 0.7108, 0.3322, 0.7482], ["Ba", 0.7399, 0.9996, 0.6938], ["Ba", 0.2798, 0.1114, 0.498], ["Si", 0.9553, 0.2073, 0.8466], ["Ba", 0.561, 0.4778, 0.8225], ["O", 0.7036, 0.797, 0.6834], ["O", 0.0501, 0.1181, 0.8358], ["O", 0.0019, 0.3276, 0.8335], ["O", 0.709, 0.6271, 0.8211], ["Ba", 0.6491, 0.7831, 0.4691], ["O", 0.4259, 0.4057, 0.692], ["O", 0.0967, 0.4538, 0.3982], ["Si", 0.518, 0.9946, 0.9257], ["Ba", 0.4749, 0.8529, 0.7131], ["O", 0.6474, 0.9928, 0.3839]]}, "structure_after_r2scan": {"lattice_angstrom": [[13.218, 0.017, 0.506], [0.017, 12.53, -0.008], [0.506, -0.008, 11.579]], "sites_fractional": [["Si", 0.2374, 0.8891, 0.5905], ["Si", 0.536, 0.5553, 0.2739], ["O", 0.147, 0.2834, 0.1536], ["Ba", 0.1267, 0.8772, 0.2886], ["Ba", 0.8503, 0.9367, 0.3359], ["O", 0.234, 0.9166, 0.453], ["Ba", 0.7462, 0.2085, 0.3905], ["Ba", 0.3607, 0.7387, 0.3744], ["O", 0.451, 0.6256, 0.9462], ["O", 0.8791, 0.2143, 0.9904], ["Ba", 0.0149, 0.0454, 0.6409], ["O", 0.2381, 0.5763, 0.4758], ["Si", 0.0215, 0.6499, 0.9899], ["Ba", 0.9421, 0.5939, 0.2723], ["O", 0.8352, 0.7298, 0.3802], ["O", 0.6378, 0.4893, 0.2403], ["O", 0.0541, 0.7272, 0.1037], ["Si", 0.1155, 0.5804, 0.4649], ["O", 0.586, 0.9856, 0.5436], ["O", 0.7823, 0.6384, 0.6294], ["Ba", 0.6009, 0.7549, 0.9794], ["Ba", 0.5163, 0.2945, 0.273], ["Si", 0.6764, 0.6618, 0.7085], ["O", 0.5055, 0.0706, 0.8182], ["O", 0.0806, 0.688, 0.3986], ["O", 0.863, 0.3514, 0.5986], ["O", 0.464, 0.4306, 0.0463], ["O", 0.3069, 0.563, 0.1058], ["Ba", 0.3951, 0.9985, 0.201], ["O", 0.4371, 0.4832, 0.319], ["Ba", 0.7288, 0.0798, 0.0935], ["O", 0.9437, 0.5569, 0.0276], ["Ba", 0.4213, 0.2412, 0.9645], ["O", 0.126, 0.857, 0.6501], ["Ba", 0.0856, 0.3586, 0.6246], ["Ba", 0.4431, 0.4898, 0.545], ["Ba", 0.0051, 0.2769, 0.3463], ["Si", 0.2266, 0.1851, 0.1761], ["O", 0.9709, 0.7592, 0.9314], ["Ba", 0.0167, 0.0996, 0.0928], ["O", 0.311, 0.2909, 0.5978], ["O", 0.3196, 0.7908, 0.6047], ["Ba", 0.518, 0.1973, 0.6113], ["Ba", 0.2019, 0.6476, 0.7061], ["Ba", 0.7276, 0.4809, 0.4664], ["Ba", 0.279, 0.7523, 0.012], ["O", 0.1229, 0.6104, 0.9171], ["O", 0.2647, 0.2572, 0.8315], ["O", 0.6849, 0.2414, 0.19], ["O", 0.2476, 0.4473, 0.7424], ["O", 0.9326, 0.9054, 0.1141], ["O", 0.27, 0.1308, 0.0539], ["O", 0.491, 0.1068, 0.3952], ["O", 0.5474, 0.6378, 0.3806], ["O", 0.0553, 0.5765, 0.5966], ["O", 0.8967, 0.1229, 0.2692], ["Ba", 0.2585, 0.439, 0.2744], ["Ba", 0.215, 0.0564, 0.858], ["O", 0.5223, 0.083, 0.0474], ["O", 0.8725, 0.9473, 0.5563], ["Ba", 0.1449, 0.4011, 0.9524], ["O", 0.1132, 0.9083, 0.9954], ["O", 0.6471, 0.9561, 0.9224], ["O", 0.4996, 0.8937, 0.3669], ["Si", 0.3129, 0.3361, 0.7294], ["Si", 0.4267, 0.5537, 0.0626], ["Si", 0.7939, 0.2803, 0.6924], ["O", 0.322, 0.2319, 0.2423], ["O", 0.7153, 0.2012, 0.6343], ["Si", 0.0141, 0.8393, 0.0333], ["O", 0.8707, 0.1934, 0.7575], ["O", 0.4516, 0.902, 0.9507], ["O", 0.0896, 0.1901, 0.5185], ["O", 0.5887, 0.5888, 0.6542], ["O", 0.2906, 0.8296, 0.2], ["O", 0.576, 0.3513, 0.4795], ["O", 0.8549, 0.4022, 0.3074], ["Ba", 0.9387, 0.7548, 0.5661], ["Ba", 0.7861, 0.3915, 0.1139], ["O", 0.4972, 0.619, 0.1576], ["O", 0.2833, 0.9947, 0.6531], ["Si", 0.56, 0.9993, 0.4067], ["O", 0.1701, 0.0915, 0.2552], ["Ba", 0.8729, 0.5148, 0.783], ["O", 0.7429, 0.3606, 0.7922], ["Ba", 0.7244, 0.9994, 0.7023], ["Ba", 0.2692, 0.1303, 0.462], ["Si", 0.9421, 0.2261, 0.8654], ["Ba", 0.5711, 0.461, 0.8396], ["O", 0.6427, 0.7873, 0.7074], ["O", 0.0351, 0.1391, 0.8542], ["O", 0.9872, 0.3464, 0.8409], ["O", 0.6951, 0.622, 0.8406], ["Ba", 0.6587, 0.7724, 0.4627], ["O", 0.4331, 0.3533, 0.7515], ["O", 0.0829, 0.4741, 0.3938], ["Si", 0.5313, 0.004, 0.9342], ["Ba", 0.4624, 0.8882, 0.6993], ["O", 0.6693, 0.0073, 0.3277]]}, "run_times": ["r²SCAN and HSE06 on the channel's crystal in our DFT code (4 atoms): 11 s on 16 vCPUs (Intel Xeon).", "melt and quench of the insulator on the channel with PET-MAD, 10 runs (278 atoms): 773 to 8,882 s each on 16 vCPUs (AMD EPYC, Intel Xeon).", "r²SCAN relaxation of the stack in our DFT code, 10 runs (368 atoms): 432 to 838 s each on 16 vCPUs (AMD EPYC).", "melt, quench and vibrations of the glass with PET-MAD, on its energy's gradient, 6 runs (99 atoms): 2,307 to 2,384 s each on 4 vCPUs (AMD EPYC).", "r²SCAN relaxation of the glass in our DFT code, 6 runs (99 atoms): 312 to 869 s each on 16 vCPUs (AMD EPYC, Intel Xeon).", "levels of the glass in our DFT code, once with HSE06 and twice with dielectric-dependent PBE0, 6 runs (99 atoms): 325 to 898 s each on 16 vCPUs (AMD EPYC, Intel Xeon)."]}